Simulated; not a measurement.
{"formula": "Ni8SbAs2", "space_group": "C2/m", "property": "plasma frequency and Fermi velocity", "method": {"name": "r²SCAN", "program": "The DFT code and BoltzTraP2 26.3.1", "known_error": "In our tests on 28 metals, its plasma frequencies missed the measured ones by 13% in the median and were mostly too high, most of all in the magnets Fe and FeSn, at 1.7 and 2.6 times the measured."}, "notes": ["BoltzTraP2 interpolated the bands from 475 irreducible k-points. The sums over the Fermi surface are at 300 K, without spin–orbit coupling. The plasma frequency is Drude's, unscreened. All electrons are taken to have one mean free path λ, which isn't calculated. Correlations that make electrons heavier are left out."], "structure": {"cell": {"a": 6.379, "b": 12, "c": 4.452, "beta": 128.21}, "sites": [["Ni", "4g", 0, 0.1173, 0], ["Ni", "4i", 0.4098, 0, 0.1648], ["Ni", "8j", 0.2391, 0.3161, 0.2492], ["Sb", "2c", 0, 0, 0.5], ["As", "4h", 0, 0.3395, 0.5]], "relaxed_in": "r²SCAN", "starting_structure": "a calculated one from the Alexandria database"}, "values": {"plasma_frequency_eV": 3.33, "rms_fermi_velocity_1e5_m_per_s": 3.39, "resistivity_times_mean_free_path_1e-16_ohm_m2": 15.9, "lowest_plasma_frequency_eV": 2.83, "highest_plasma_frequency_eV": 4.12, "resistivity_times_mean_free_path_along_best_axis_1e-16_ohm_m2": 10.6, "resistivity_times_mean_free_path_along_worst_axis_1e-16_ohm_m2": 21.8}, "ground_state": {"method": "r²SCAN", "program": "dft", "energy_above_hull_meV_per_atom": 22, "magnetic_order": "none"}, "notes_on_the_results": {"notes": ["The plasma frequency is 4.12 eV at 8° from c, 2.88 along b and 2.83 at 8° from the normal to the bc plane, with a root mean square of 3.33. On their own k-mesh, these sums have 0.45 states per eV and atom at the Fermi level.", "The resistivity times λ is 10.6 × 10⁻¹⁶ Ω m² at 8° from c, 20.7 at 8° from the normal to the bc plane and 21.8 along b, with a harmonic mean of 15.9."]}, "run_times": {"this_property": ["r²SCAN single point with band energies, 3 runs (11 atoms, 336 k-points): from 13 s (bands at 160 k-points) to 23 s (bands at 475 k-points) on 16 vCPUs (AMD EPYC), summing to 54 s.", "BoltzTraP2, band interpolation and Boltzmann transport, 2 runs (11 atoms, 6 bands): 4 s (160 irreducible k-points) and 4 s (475 irreducible k-points) on 4 vCPUs (AMD EPYC).", "Together these used 15 vCPU-minutes."]}}